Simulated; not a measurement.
{"formula": "Nd7S6Cl9", "space_group": "P2/c", "property": "surface energy and band edges", "of": {"face": "(1 1 0)", "terminations": ["Cl, with Cl (out of NdCl) at 0.69 Å, Nd (out of NdCl) at 0.91 Å, S at 1.33 Å, Cl at 1.46 Å, Nd at 1.83 Å, S at 2.04 Å, S (out of SCl) at 2.25 Å and Cl at 2.44 Å beneath it as cut", "Cl (out of SCl), with Nd at 0.63 Å, Cl at 0.75 Å, Cl at 1.18 Å, Cl (out of NdCl) at 1.43 Å, Nd (out of NdCl) at 1.66 Å, Cl at 1.90 Å, S at 2.08 Å, Cl at 2.20 Å and Nd at 2.45 Å beneath it as cut"]}, "method": {"name": "r²SCAN+rVV10 on a slab", "program": "our DFT code"}, "notes": ["The cut isn't flat, but goes round some atoms.", "The cut breaks 9.8 Nd–Cl (2.84 to 3.40 Å) and 1.1 Nd–S (2.74 to 2.78 Å) bonds per nm², for the two new faces together.", "The slab's two sides differ, so its energy and stress are their means, and any pair of numbers is in the order of the terminations.", "The slab is bare and stoichiometric. A learned potential (PET-OMat) chose its cut.", "The remaining notes are on the crystal's structure and ground state.", "Nd is calculated as trivalent, with its 4f electrons held in the core, so their moment and levels are left out. Its PAW file is pslibrary's, regenerated with an added f projector that was set by agreement with VASP.", "The gap in r²SCAN+rVV10 is usually too narrow, but the 4f levels that are left out, above all Pr's and Tb's, can really lie inside a wide gap, and make the real one narrower still."], "caution": "Some of these results are doubtful; see the notes after them.", "structure": {"cell": {"a": 24.327, "b": 6.672, "c": 6.964, "beta": 97.73}, "sites": [["Nd", "2e", 0, 0.2134, 0.25], ["Nd", "4g", 0.1434, 0.1959, 0.8785], ["Nd", "4g", 0.2849, 0.1961, 0.3632], ["Nd", "4g", 0.4231, 0.2186, 0.0082], ["S", "4g", 0.0715, 0.0384, 0.5752], ["S", "4g", 0.2175, 0.0556, 0.6191], ["S", "4g", 0.361, 0.0551, 0.6883], ["Cl", "2f", 0.5, 0.944, 0.25], ["Cl", "4g", 0.0598, 0.4561, 0.9424], ["Cl", "4g", 0.1895, 0.4336, 0.2318], ["Cl", "4g", 0.3207, 0.4185, 0.0345], ["Cl", "4g", 0.4442, 0.3851, 0.3864]], "relaxed_in": "r²SCAN+rVV10", "starting_structure": "a measured one from the Crystallography Open Database", "slab": {"atoms": 132, "thickness_A": 19.3, "surface_cell": {"a": 6.96, "b": 25.23, "gamma": 97.5}}}, "values": {"mean_surface_energy_J_per_m2": null, "ionisation_energy_eV": null, "electron_affinity_eV": null}, "ground_state": {"method": "r²SCAN+rVV10", "program": "our DFT code", "energy_above_hull_meV_per_atom": 27, "magnetic_order_without_4f_moments": "none"}, "notes_on_the_results": {"notes": ["As cut, the slab has an electric field inside, from a polar cut or from charge that passes between its sides, and it wasn't relaxed. Another termination of this face needn't have one. Such a field tilts a slab's levels, and makes its energy depend on its thickness. So its figures are unreliable, and none is given as a value."], "on_the_method": {"known_error": "None applies, since it gives no value."}}, "run_times": {"this_property": ["The learned potential PET-OMat, first guess at the structure, which DFT may not use (44 atoms): 11 s on 4 vCPUs (AMD EPYC).", "The learned potential PET-OMat, screening and relaxations of candidate slabs, 6 runs: from 10 s (at most 128 atoms) to 9.2 min (at most 128 atoms, 11 faces) on 16 vCPUs (AMD EPYC), summing to 27 min.", "Our DFT code, r²SCAN+rVV10 relaxation in a fixed cell, 8 runs (cell with vacuum): from 44 s (44 atoms, 9 k-points, 6 steps) to 6.7 min (220 atoms, 2 k-points, 8 steps) on 16 vCPUs, summing to 21 min.", "Our DFT code, r²SCAN+rVV10 single point, 17 runs: from 8 s (44 atoms, 9 k-points) to 2.9 min (44 atoms, 264 k-points) on 16 vCPUs (AMD EPYC), summing to 19 min.", "Our DFT code, r²SCAN+rVV10 single point (132 atoms, 24 k-points, cell with vacuum): 9.8 min on 32 vCPUs (AMD EPYC).", "Our DFT code, r²SCAN+rVV10 single point with band energies, 6 runs: from 13 s (44 atoms, 9 k-points, bands at 1 k-point) to 7.8 min (220 atoms, 3 k-points, bands at 10 k-points, cell with vacuum) on 16 vCPUs (AMD EPYC), summing to 18 min.", "Our DFT code, HSE06 single point with band energies (44 atoms, 9 k-points, bands at 4 k-points): 12 min on 32 vCPUs (Intel Xeon).", "Our DFT code, HSE06 single point (88 atoms, 2 k-points, cell with vacuum): 24 min on 32 vCPUs (Intel Xeon).", "Our DFT code, HSE06 single point (44 atoms, 4 k-points, cell with vacuum): 25 min on 16 vCPUs (AMD EPYC).", "Our DFT code, HSE06 single point, out of memory (132 atoms, 2 k-points, cell with vacuum): 10 s on 16 vCPUs (AMD EPYC).", "Together these used 54 vCPU-hours.", "These runs were for 5 cuts of its faces together."]}}